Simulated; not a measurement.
{"formula": "KIO3", "space_group": "R3m", "property": "the electronic and static permittivities, Born charges and optical vibrations at Γ", "method": {"name": "the dielectric response, starting from the crystal as relaxed in HSE06", "program": "our DFT code", "run_in": "HSE06", "as_run": ["Our DFT code calculated the response to a field and the vibrations at Γ by perturbation theory in HSE06, for the relaxed crystal."], "by_quantity": ["birefringence: HSE06, of the electrons alone, at long wavelengths; in size", "refractive index: HSE06, of the electrons alone, at long wavelengths"], "in_general": "Perturbation theory gives the electronic permittivity and, except in most magnets, the Born charges. Where it can't take the ground state's functional, another stands in. Harmonic vibrations give the ions' part. Against measurements, r²SCAN's electronic permittivity was typically 5% off (HSE06's 2%), at worst 31% high or 66% low, and the top frequency 3%. Across 120 crystals, r²SCAN's static permittivity was typically 4% off below 20, and 21% above. Our DFT code gives the electrons' response and force constants. A repeat uses VASP. Our own scripts take slopes where runs give only forces or Berry phases, impose symmetry and sum rules, find the modes, and apply Gonze and Lee's formulas.", "caveats": ["At room temperature the crystal is triclinic, so a measurement may be of that form and not of this one."]}, "notes": ["Our DFT code calculated the response to a field and the vibrations at Γ by perturbation theory in HSE06, for the relaxed crystal."], "structure": {"cell": {"a": 6.283, "c": 8.097}, "sites": [["K", "3a", 0, 0, 0], ["I", "3a", 0, 0, 0.513], ["O", "9b", 0.1467, 0.8533, 0.4092]], "relaxed_in": "HSE06", "starting_structure": "a calculated one from the Materials Project"}, "values": {"electronic_permittivity": 3.03, "static_permittivity": 9.1, "refractive_index": 1.741, "birefringence": 0.122, "lowest_optical_vibration_at_Γ_in_cm⁻¹": 80, "highest_vibration_at_Γ_without_the_longitudinal_shift_in_cm⁻¹": 788, "highest_vibration_at_Γ_with_the_longitudinal_shift_in_cm⁻¹": 839}, "notes_on_the_results": {"notes": ["Electronic permittivity ε∞, with the ions held: 3.17 in the plane of a and b and 2.75 along c, with a mean of 3.03. Well below the gap and above the vibrations, the mean gives a refractive index of 1.741, and the birefringence is 0.122, with the lower index for a field along c.", "Born charges in e, as means over directions: K +1.24, I +3.50 (principal values +2.76, +3.87 and +3.87), O −1.58 (principal values −2.86, −0.95 and −0.93). For a shift and a field along c they are +1.19, +2.76 and −1.31.", "Static permittivity, with the ions free and the cell held: 10.1 in the plane of a and b and 7.10 along c, with a mean of 9.13. Of the 6.09 that the ions add to the mean, 3.84 comes from the vibration at 80 cm⁻¹ (kinetic energy 79% K and 12% O), 1.12 from that at 87 cm⁻¹ (82% K and 13% I) and 0.51 from that at 751 cm⁻¹ (87% O and 13% I). The polar vibrations' mean frequency, weighted by what each adds and taken over inverse squares, is 90 cm⁻¹.", "Optical vibrations at Γ, without the longitudinal shift, in cm⁻¹: 80* (×2), 87*, 98, 163* (×2), 300* (×2), 349*, 751* (×2), 788*. Those marked * are infrared-active. The lowest one's kinetic energy is 79% K and 12% O, and the highest one's 92% O. With the field that a long polar wave brings, the highest frequency in any direction is 839 cm⁻¹, and that vibration's kinetic energy is 86% O and 13% I."]}, "run_times": {"this_calculation": ["Our DFT code, HSE06 DFPT Γ-point phonons with their ground state (5 atoms, 108 k-points): 6.2 min on 16 vCPUs (AMD EPYC).", "Our DFT code, HSE06 single point (5 atoms, 32 k-points): 13 s on 16 vCPUs (Intel Xeon).", "Our DFT code, HSE06 DFPT permittivity and Born charges with their ground state (5 atoms, 32 k-points, 144-point k-mesh for the field's response in a reduced basis, 3×3×3 k-mesh for the exact exchange in that response): 4.5 min on 16 vCPUs (AMD EPYC).", "Together these used 2.9 vCPU-hours."]}}